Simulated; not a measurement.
{"material": "amorphous SiO₂/largely crystalline HfO₂ with an oxide layer of 50% Dy and 50% Y", "family": "dipole layers between amorphous silica and largely crystalline hafnia", "design": {"dopant": "Dy", "codopant": "Y", "share": 50}, "added_cations_1e14_per_cm2": {"Dy": 3.63, "Y": 3.63}, "method": "Learned potentials made this structure. NEP89 quenched the two films, and PET-MAD relaxed them, and then, with every mass set to 25 u, melted the middle of the stack at 5000 K, held it at 3200 K for 4.5 ps, cooled it to 1400 K in 9 ps and then to 100 K, and relaxed it. r²SCAN in our DFT code at 500 eV (PAW, Γ point, dipole correction) then relaxed it for up to 12 steps, towards 0.12 eV/Å. Atoms tagged 0 stayed where the potentials put them, and those tagged 2 moved as one body. The undoped stacks' and crystalline oxides' values were calculated beforehand in our DFT code, with the same PAW files. A threshold shift is the vacuum step of a blank, which is the same stack with a layer of HfO₂, less this stack's. The learned potential is poor for open 4f shells, so it melted Y in place of Dy, and only the DFT relaxation tells the two apart. There Dy is trivalent, with its 4f electrons held in the core, so their levels are left out of the gap.", "check_against_measurements": "This method missed its check: for six elements, differences between mean shifts were 0.32 V off, where 0.25 was allowed and predicting no change gives 0.44. That supports a large change's direction, and not its size. The other quantities are unchecked. Measured with Dy alone, in other stacks: about −0.25 V from a 1 nm cap, of which an unknown share reached the interface (Van Elshocht et al., Journal of Vacuum Science and Technology B 27, 209, 2009). Measured with Y alone, in other stacks: −0.14 V for 0.1 nm of its oxide, and −0.22 V for 0.7 nm (Zheng et al., IEEE Transactions on Electron Devices, 2022).", "limits": "There is no silicon channel, gate metal or fixed charge, and the layer was put at the interface by hand. The potentials have no explicit long-range electrostatics. PET-MAD's energies favour large dipoles more than r²SCAN's do, so it probably exaggerates differences between layers. The slab's free faces can set its gap. The melt's height is fixed by an assumed volume for each oxide, which the added thickness mostly repeats.", "note": "This is one small glass. Its step scatters from glass to glass by 0.6 to 1.2 V, depending on the layer, so only the mean of many is a prediction. A state's shares are as our DFT code divides it among the atoms, and another division would give other shares.", "caution": "Some of these results are doubtful; see the notes after them.", "zero_of_the_shifts": "The blank only adds HfO₂ to HfO₂, which should shift nothing, yet its vacuum step lies 0.26 ± 0.05 V from that of the stack with no layer, for an unknown cause. So the zero of these shifts is unsure by about that much, and those from the blank were mostly more negative than the measured ones.", "threshold_shift_of_all_cells_V": {"mean": -0.301, "standard_error": 0.07, "cells": 128, "mean_from_the_stack_with_no_layer": -0.036}, "r2SCAN": {"vacuum_step_hafnia_less_silica_eV": -0.744, "slab_gap_eV": 4.12, "highest_filled_state_shares": {"O": 0.96, "Si": 0.0, "Hf": 0.04, "Y": 0.0, "Dy": 0.0}, "lowest_empty_state_shares": {"O": 0.47, "Si": 0.03, "Hf": 0.37, "Y": 0.1, "Dy": 0.02}, "threshold_shift_V": -0.254, "largest_force_left_eV_per_angstrom": 0.072, "dopants": {"Dy": {"effective_coordination_number": 5.21, "oxygen_bond_angstrom": 2.253, "share_of_its_oxygens_on_Si": 0.56, "share_of_its_oxygens_on_Hf": 0.61}, "Y": {"effective_coordination_number": 4.61, "oxygen_bond_angstrom": 2.241, "share_of_its_oxygens_on_Si": 0.53, "share_of_its_oxygens_on_Hf": 0.58}}, "Si_O_Si_bridges": 40, "oxygens_on_one_Si": 17, "O_O_bonds": 0}, "structure_from_the_learned_potentials": {"cell_angstrom": [10.5, 10.5, 29.0], "elements": "O O Si Si Si Si O Si O O O Si O O O O O O O O Si Si Si Si O O O O O O O Si O O O O O O Si O Si O O O Si Si Si Si O O Si Si Si O O O Si O O O O O O Si Si Si O O O O O O Hf O O O Hf O Hf O O Hf Hf O Hf O O O O Hf O Hf Hf O O O O O O O O O O O O O O O O Hf O O Hf Hf O Hf O O O O Hf Hf Hf O Hf Hf Hf Hf O O O O O O Hf O O O O Hf Hf O O Hf O O O O O Y Y Dy O O Dy O O Dy Y O Y O O Dy", "tags": "01000011111001110101001001000010001001101101101111101111101100010011000011211122222122212221112211222121211111121222211212121221121122211211212111111111111111111111", "positions_angstrom": [[1.488, 1.186, 6.803], [3.616, 1.028, 10.256], [5.208, 3.607, 6.147], [2.001, 6.512, 8.368], [0.108, 1.765, 7.497], [2.524, 10.424, 6.577], [10.156, 2.946, 11.172], [8.135, 7.981, 14.513], [1.23, 0.794, 11.338], [2.937, 10.027, 12.677], [3.974, 0.901, 15.179], [10.142, 4.735, 7.797], [2.964, 9.984, 8.096], [9.842, 8.154, 9.762], [4.896, 9.377, 9.766], [8.726, 9.088, 13.527], [0.076, 7.246, 5.004], [0.655, 8.051, 12.051], [6.92, 10.474, 6.016], [5.794, 9.781, 12.272], [5.449, 0.636, 6.35], [6.545, 5.991, 6.289], [4.744, 5.864, 11.366], [3.738, 6.014, 6.012], [5.057, 3.62, 7.763], [6.616, 3.776, 9.746], [7.717, 6.801, 5.533], [5.443, 2.107, 5.67], [2.614, 6.814, 5.179], [1.752, 9.341, 5.645], [1.868, 7.153, 9.845], [5.653, 4.68, 8.827], [9.348, 0.839, 6.988], [1.266, 7.563, 7.372], [7.436, 8.824, 10.618], [9.539, 5.99, 6.977], [3.376, 6.123, 7.597], [0.975, 3.072, 18.243], [9.586, 4.432, 10.691], [9.103, 8.836, 6.118], [10.317, 4.016, 17.8], [0.344, 1.71, 9.068], [10.342, 3.314, 7.017], [9.242, 0.229, 10.414], [6.856, 3.673, 11.324], [9.23, 7.217, 5.933], [2.846, 0.823, 11.719], [5.844, 8.858, 10.959], [4.578, 5.341, 9.846], [9.226, 4.401, 9.112], [10.421, 1.401, 10.594], [4.172, 0.146, 8.975], [3.22, 2.152, 14.399], [8.244, 4.54, 11.646], [10.444, 5.748, 11.008], [4.08, 0.446, 17.996], [0.446, 7.296, 10.691], [7.96, 9.428, 8.213], [9.798, 1.016, 13.149], [6.85, 2.243, 11.941], [6.523, 4.466, 5.721], [3.907, 4.44, 5.584], [3.986, 0.092, 5.83], [8.674, 9.296, 9.704], [1.427, 7.761, 5.755], [8.323, 10.082, 6.786], [5.829, 4.779, 12.077], [3.455, 5.758, 12.28], [5.176, 6.732, 5.822], [1.083, 5.178, 8.408], [6.45, 5.825, 7.939], [5.37, 0.556, 7.969], [7.49, 1.476, 19.785], [6.65, 3.191, 19.651], [7.527, 4.278, 22.174], [0.069, 5.638, 18.003], [4.907, 4.129, 16.664], [9.027, 9.314, 18.341], [7.528, 8.059, 23.553], [0.532, 6.812, 21.972], [4.027, 4.284, 22.184], [5.778, 5.395, 22.458], [4.026, 8.062, 23.559], [8.052, 3.412, 14.544], [5.778, 0.151, 22.466], [0.528, 4.283, 22.183], [9.277, 1.513, 23.946], [6.525, 0.087, 14.839], [2.276, 1.518, 23.953], [4.027, 2.814, 23.577], [5.778, 1.515, 23.944], [7.445, 4.972, 19.211], [0.426, 6.562, 19.856], [6.966, 4.712, 17.127], [2.278, 9.21, 23.99], [2.277, 3.963, 23.997], [7.138, 6.98, 18.433], [9.879, 4.044, 16.21], [9.274, 3.958, 23.995], [0.53, 9.537, 22.174], [4.02, 1.565, 21.99], [6.562, 7.546, 14.378], [2.276, 6.768, 23.937], [3.667, 3.216, 17.735], [7.526, 1.56, 21.988], [9.125, 5.462, 20.269], [1.461, 5.455, 14.792], [5.754, 5.557, 20.312], [3.186, 2.076, 12.745], [5.645, 0.529, 16.564], [8.226, 8.284, 16.117], [4.015, 6.813, 21.973], [6.1, 7.174, 16.679], [0.529, 8.06, 23.558], [5.78, 9.206, 23.985], [2.278, 0.156, 22.471], [7.528, 9.533, 22.167], [8.878, 3.431, 18.42], [4.527, 8.277, 19.525], [4.026, 9.538, 22.174], [3.299, 5.791, 14.254], [0.527, 2.813, 23.578], [4.058, 10.126, 19.754], [9.279, 6.763, 23.925], [0.3, 9.7, 19.552], [9.277, 5.394, 22.457], [2.277, 5.4, 22.462], [4.078, 6.384, 19.665], [6.026, 0.109, 20.263], [5.78, 3.96, 23.996], [5.343, 8.943, 16.571], [1.334, 8.06, 18.974], [5.776, 6.766, 23.924], [0.529, 1.565, 21.991], [7.527, 2.811, 23.574], [0.67, 0.09, 17.741], [9.146, 0.365, 20.348], [9.276, 9.204, 23.983], [5.998, 2.52, 16.144], [7.969, 2.848, 16.539], [9.279, 0.15, 22.467], [9.695, 8.125, 20.381], [7.526, 6.807, 21.97], [9.589, 9.969, 16.607], [3.798, 3.625, 14.828], [7.283, 1.037, 17.767], [9.289, 1.371, 15.912], [2.275, 5.696, 20.269], [8.895, 6.505, 14.361], [0.546, 9.651, 13.353], [0.058, 6.554, 15.861], [7.619, 0.504, 13.029], [3.402, 7.664, 14.59], [0.287, 8.819, 15.44], [4.648, 9.309, 14.101], [4.595, 6.051, 17.711], [5.423, 7.328, 11.371], [10.229, 2.749, 14.316], [7.132, 5.237, 13.943], [1.705, 2.014, 15.024], [7.701, 8.47, 19.94], [5.262, 5.639, 15.218], [2.182, 10.476, 20.276], [2.232, 1.672, 17.313]]}, "structure_after_r2SCAN": {"cell_angstrom": [10.5, 10.5, 29.0], "elements": "O O Si Si Si Si O Si O O O Si O O O O O O O O Si Si Si Si O O O O O O O Si O O O O O O Si O Si O O O Si Si Si Si O O Si Si Si O O O Si O O O O O O Si Si Si O O O O O O Hf O O O Hf O Hf O O Hf Hf O Hf O O O O Hf O Hf Hf O O O O O O O O O O O O O O O O Hf O O Hf Hf O Hf O O O O Hf Hf Hf O Hf Hf Hf Hf O O O O O O Hf O O O O Hf Hf O O Hf O O O O O Y Y Dy O O Dy O O Dy Y O Y O O Dy", "tags": "01000011111001110101001001000010001001101101101111101111101100010011000011211122222122212221112211222121211111121222211212121221121122211211212111111111111111111111", "positions_angstrom": [[1.488, 1.186, 6.803], [3.708, 1.135, 10.172], [5.208, 3.607, 6.147], [2.001, 6.512, 8.368], [0.108, 1.765, 7.497], [2.524, 10.424, 6.577], [10.286, 3.165, 11.168], [8.215, 8.156, 14.291], [1.3, 0.828, 11.156], [3.005, 10.214, 12.57], [3.983, 1.137, 14.938], [10.142, 4.735, 7.797], [2.964, 9.984, 8.096], [9.901, 8.216, 9.75], [4.864, 9.354, 9.732], [8.842, 9.288, 13.358], [0.076, 7.246, 5.004], [0.789, 8.124, 12.027], [6.92, 10.474, 6.016], [5.875, 9.862, 12.125], [5.449, 0.636, 6.35], [6.545, 5.991, 6.289], [4.686, 5.9, 11.307], [3.738, 6.014, 6.012], [5.057, 3.62, 7.763], [6.63, 3.794, 9.725], [7.717, 6.801, 5.533], [5.443, 2.107, 5.67], [2.614, 6.814, 5.179], [1.752, 9.341, 5.645], [1.913, 7.182, 9.827], [5.653, 4.68, 8.827], [9.348, 0.839, 6.988], [1.266, 7.563, 7.372], [7.422, 8.635, 10.518], [9.539, 5.99, 6.977], [3.376, 6.123, 7.597], [1.022, 3.308, 18.141], [9.606, 4.56, 10.659], [9.103, 8.836, 6.118], [10.349, 4.163, 17.572], [0.132, 1.737, 9.114], [10.342, 3.314, 7.017], [9.12, 0.202, 10.421], [6.858, 3.778, 11.3], [9.23, 7.217, 5.933], [2.87, 0.977, 11.575], [5.855, 8.838, 10.887], [4.565, 5.365, 9.799], [9.201, 4.487, 9.101], [10.309, 1.452, 10.768], [4.172, 0.146, 8.975], [3.195, 2.36, 14.169], [8.234, 4.664, 11.582], [10.444, 5.876, 11.001], [4.074, 0.726, 17.684], [0.503, 7.382, 10.669], [7.96, 9.428, 8.213], [9.856, 1.238, 12.524], [6.832, 2.361, 11.926], [6.523, 4.466, 5.721], [3.907, 4.44, 5.584], [3.986, 0.092, 5.83], [8.661, 9.283, 9.694], [1.427, 7.761, 5.755], [8.323, 10.082, 6.786], [5.804, 4.865, 12.024], [3.344, 5.765, 12.13], [5.176, 6.732, 5.822], [1.083, 5.178, 8.408], [6.45, 5.825, 7.939], [5.37, 0.556, 7.969], [7.525, 1.836, 19.428], [6.572, 3.498, 19.191], [7.542, 4.633, 21.813], [0.02, 5.806, 17.686], [4.941, 4.355, 16.407], [8.963, 9.63, 18.034], [7.543, 8.414, 23.192], [0.547, 7.168, 21.61], [4.042, 4.639, 21.822], [5.793, 5.75, 22.096], [4.04, 8.417, 23.198], [8.147, 3.668, 14.268], [5.793, 0.506, 22.104], [0.542, 4.638, 21.822], [9.292, 1.868, 23.585], [6.522, 0.253, 14.619], [2.291, 1.873, 23.592], [4.042, 3.169, 23.216], [5.792, 1.87, 23.582], [7.454, 5.269, 18.85], [0.39, 6.877, 19.491], [7.076, 5.004, 16.724], [2.292, 9.565, 23.629], [2.292, 4.318, 23.635], [7.144, 7.25, 18.136], [9.987, 3.994, 15.982], [9.289, 4.314, 23.634], [0.545, 9.892, 21.812], [4.035, 1.92, 21.629], [6.632, 7.748, 14.171], [2.291, 7.123, 23.576], [3.673, 3.487, 17.458], [7.541, 1.916, 21.627], [9.115, 5.776, 19.916], [1.401, 5.608, 14.629], [5.793, 5.875, 19.98], [3.175, 2.285, 12.525], [5.649, 0.795, 16.294], [8.302, 8.466, 15.885], [4.03, 7.168, 21.612], [6.106, 7.412, 16.402], [0.544, 8.415, 23.197], [5.794, 9.561, 23.624], [2.292, 0.511, 22.11], [7.542, 9.888, 21.806], [8.878, 3.604, 18.164], [4.51, 8.583, 19.17], [4.041, 9.892, 21.812], [3.227, 5.973, 14.08], [0.542, 3.168, 23.217], [4.079, 10.432, 19.445], [9.294, 7.118, 23.564], [0.258, 10.018, 19.189], [9.292, 5.749, 22.096], [2.292, 5.755, 22.101], [4.104, 6.684, 19.356], [6.053, 0.443, 19.901], [5.795, 4.315, 23.635], [5.339, 9.177, 16.298], [1.13, 8.332, 18.403], [5.79, 7.121, 23.563], [0.544, 1.92, 21.63], [7.542, 3.166, 23.213], [0.566, 0.471, 17.401], [9.172, 0.714, 19.995], [9.291, 9.559, 23.622], [6.041, 2.774, 15.828], [8.037, 3.031, 16.215], [9.294, 0.505, 22.105], [9.692, 8.458, 20.076], [7.541, 7.162, 21.608], [9.551, 10.221, 16.282], [3.752, 3.827, 14.63], [7.349, 1.296, 17.423], [9.178, 1.478, 15.302], [2.264, 6.08, 19.905], [8.974, 6.695, 14.154], [0.684, 9.83, 13.145], [0.148, 6.897, 15.68], [7.643, 0.6, 12.832], [3.314, 7.857, 14.375], [0.362, 9.092, 15.222], [4.651, 9.474, 13.936], [4.636, 6.278, 17.432], [5.322, 7.376, 11.401], [10.244, 3.019, 13.922], [7.148, 5.462, 13.815], [1.662, 2.189, 14.742], [7.69, 8.779, 19.63], [5.203, 5.877, 14.959], [2.176, 10.738, 19.897], [2.226, 1.949, 17.055]]}, "notes_on_the_results": {"known_limit": "Where our DFT code holds a lanthanide's 4f shell in the core, it uses pslibrary's PAW files with an added f projector. That projector was set by agreement with VASP, so a repeat in VASP isn't wholly independent. "}, "run_times": ["melt and quench of 2 cells with the learned potential PET-MAD, 64 runs (164 atoms): 2,441 to 5,552 s each on 4 vCPUs (AMD EPYC, Intel Xeon).", "r²SCAN relaxation in our DFT code, 128 runs (164 atoms): 108 to 2,228 s each on 16 vCPUs (AMD EPYC, Intel Xeon).", "HSE06 single point in our DFT code, 4 runs (164 atoms): 458 to 1,429 s each on 16 vCPUs (AMD EPYC, Intel Xeon)."]}